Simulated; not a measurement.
{"what": "Modifying a surface, as before an etch: added HCl, on aminated monoclinic HfO₂(001), with 3.8 bridging NH₂ and 3.8 bridging OH per nm²", "coverage": "8 HCl molecules in the cell, which is 7.6 per nm², or 2 for each (1×1) cell of the unreconstructed face", "series": "The coverage changes, through 1, 2, 4, 6 and 8 in the cell.", "method": "Plane-wave PAW DFT in our DFT code, with a smooth cutoff centred on 570 eV, a Γ-centred 2×2 mesh, a dipole correction, and Gaussian smearing of 0.02 eV, extrapolated to zero. Slabs and gases were relaxed in r²SCAN+rVV10. RPBE, rev-vdW-DF2 and HSE06 are single points on the r²SCAN+rVV10 structures and lattice, and of those only rev-vdW-DF2 has dispersion. The cell keeps the untreated lattice, so a modified layer can be strained. Energies have no zero-point, thermal or spin–orbit terms, and none is a barrier. Each slab's energy had a search for lower electronic states, spin-polarised ones included (a lighter one in HSE06). Each gas is the lowest of a few shapes, in each functional's own lowest spin, which needn't be the measured ground state.", "starting_surface": "Hf₃₂H₂₄N₈O₆₄, over 105.5 Å². The slab was cut from the bulk crystal, with 4 trilayers, of which the lowest is held. NH₃ was split on it, at places that were sought with the learned potential PET-MAD and ranked in r²SCAN+rVV10. Its back has the same ending, which is held too.", "search": "Basin hopping with short anneals, on the learned potentials PET-MAD-XS and PET-MAD-S (1.6), which have no spin, tried 20,019 structures, with the added atoms on the surface, in its bonds and beneath it. From the lowest, 200 more were tried on another learned potential. The lowest structures with other added elements were also tried here, first on a learned potential. The surface's own atoms could move, but none was added or lost. A structure didn't count if a molecule had come off (but for a hydride that hydrogen bonds hold), if two like added atoms had bonded, if one lay among the held atoms, or if it stood over 6 Å above the starting top. DFT calculated 20 of them and relaxed 16, with PET-MAD-S choosing the optimiser's steps. The lowest in this cell needn't be the real surface's form, nor one that it can reach.", "known_errors": "This surface's values haven't been checked against measurements. On elemental metals, r²SCAN+rVV10 overbound 14 measured adatoms by a mean 12% of their bonds (0.41 eV), and RPBE erred by 5%. Against nine measured enthalpies of reactions among main-group gases, the bare electronic energies were off by a mean 2% (0.16 eV) in r²SCAN+rVV10, 8% in RPBE, 5% in rev-vdW-DF2 and 2% in HSE06. Against four of tungsten's fluorides, which also lack spin–orbit coupling, r²SCAN+rVV10 overbound by a mean 7% (0.9 eV). Removal energies haven't been checked against measurements, and aren't etch rates. They can jump by several eV between coverages, with how well the hole heals. Of about 1,600 whose remaining atoms another calculation also reached, a fifth were over 10% lower with the rest in its lowest known form. RPBE's removal energies can be far below the others'. In one test each on Si, TiN and HfO₂, relaxing the slabs in RPBE at its own volume raised them by 1, 5 and 19% (up to 0.65 eV), which closed under a fifth of that difference. A second search, twice as hard and from another seed, ended over 0.05 eV a cell above or below the first in 3 of 78 plain overlayers, and in 33 of 76 rebuilt layers. Those 33 differed by a median 3% of the mean reaction energy (0.04 eV), and four by over 10%. On the same structures and one k-point, VASP differed from our DFT code by a mean 0.7% in both 173 reaction energies (0.01 eV) and 100 removal energies (0.03 eV). Lower structures can still have been missed. A rebuilt layer's shift of levels depends on the structure that its search ended in, which all the methods share. In 76 such layers a second search moved it by a mean 22% (0.24 eV) in r²SCAN+rVV10, and by up to 2 eV, with a change of sign. It moved 78 plain overlayers' shifts by a mean 4%, and seven of those by 0.05 to 0.5 eV.", "lowest_structure_in_r²SCAN+rVV10": "Back bonds broken in the cell: 7 (7 of them to the starting surface's bridging OH, NHₓ or F). Added atoms that lie beneath a neighbour, other than H on N, O or a halogen: 0. Still whole: 0 of the 8 HCl. Formed, and still on the surface: 1 NH₃ (1 bonded to an atom of the surface) and 3 NH₄⁺.", "reaction_energies_eV (negative is downhill)": [{"reaction": "HCl(g) → HCl(surface, split or whole)", "mean_from_the_starting_surface": {"r²SCAN+rVV10": -1.43, "RPBE": -0.82, "rev-vdW-DF2": -1.29, "HSE06": -1.16}, "methods_on_its_sign": "they agree", "mean_from_6_to_8_in_the_cell": {"r²SCAN+rVV10": -1.17, "RPBE": -0.99, "rev-vdW-DF2": -1.15, "HSE06": -1.07}}], "taking_off_an_atom": {"about": "The energy to take one atom of the surface into the gas, alone or with ligands from within 5 Å. PET-MAD-S ranked up to 12 unlike atoms that have enough within that reach, mostly with only their own and the nearest others, and DFT relaxed what the easiest of those left behind. That had no further search, so each value is an upper bound on its reaction's energy in this cell. A lone atom was taken from a modified site. Bonds and moves are net changes, since a like atom can drop into the hole. Only these products were tried.", "from_this_surface": [{"leaves_as": "HfCl₄(g)", "its_unpaired_electrons_in_r²SCAN+rVV10": 0, "energy_eV": {"RPBE": 0.43, "rev-vdW-DF2": 3.12, "HSE06": 2.32}, "methods_on_the_sign": "they agree", "bonds_cut": {"Hf–O": 5, "Hf–Cl": 3}, "net_bonds_gained_by_the_rest": {"Hf–Cl": -2}, "its_ligands": "It had 2 of its 4 ligands, and took 2 from other atoms.", "atoms_tried": 6, "largest_move_of_the_rest_Å": 4.17}, {"leaves_as": "H₂O(g)", "its_unpaired_electrons_in_r²SCAN+rVV10": 0, "energy_eV": {"RPBE": 0.74, "rev-vdW-DF2": 1.54, "HSE06": 1.44}, "methods_on_the_sign": "they agree", "bonds_cut": {"Hf–O": 2, "O–H": 1}, "its_ligands": "It had 1 of its 2 ligands, and took 1 from other atoms.", "atoms_tried": 11, "largest_move_of_the_rest_Å": 0.96}]}, "the_modified_layer": {"about": "All in r²SCAN+rVV10, as means over each group. For the surface's own atoms, two numbers are the values before and after the modification. Bonds are judged by distance. A back bond joins two of the starting surface's atoms, other than H and terminal groups, and counts as broken once it's 25% longer or another atom has gone into it. ICOHP (more negative for a stronger covalent bond, and not a bond energy) and the bond order ICOBI come from our DFT code's own, still provisional projection, and compare only between bonds of the same elements. Bader's charges are left out where their basins are in doubt. Löwdin's depend on the projection, and show only trends.", "added_atoms": [{"atoms": "4 Cl, bonded to 1 Hf", "height_over_those_Å": 2.41, "Bader_charge_e": -0.74, "Löwdin_charge_e": -0.5, "Cl–Hf": {"length_Å": 2.786, "range_Å": [2.68, 3.0], "ICOHP_eV": -2.34, "ICOBI": 0.36}}, {"atoms": "3 Cl, bonded to 2 Hf", "height_over_those_Å": 1.96, "Bader_charge_e": -0.72, "Löwdin_charge_e": -0.38, "Cl–Hf": {"length_Å": 2.662, "range_Å": [2.56, 2.89], "ICOHP_eV": -2.85, "ICOBI": 0.41}}, {"atoms": "1 Cl, held by hydrogen bonds alone", "Bader_charge_e": -0.77, "Löwdin_charge_e": -0.63}, {"atoms": "7 H, bonded to 1 N", "height_over_those_Å": 0.61, "Bader_charge_e": 0.46, "Löwdin_charge_e": 0.35, "H–N": {"length_Å": 1.029, "ICOHP_eV": -8.44, "ICOBI": 0.8}}, {"atoms": "1 H, bonded to 1 O", "height_over_those_Å": 0.96, "Bader_charge_e": 0.61, "Löwdin_charge_e": 0.4, "H–O": {"length_Å": 0.966, "ICOHP_eV": -9.05, "ICOBI": 0.75}}], "lowest_and_highest_added_atom_over_the_starting_top_Å": [-0.37, 3.69], "mean_distance_to_the_nearest_like_added_atom_Å": {"Cl": 3.42, "H": 2.31}, "the_surface's_atoms": [{"atoms": "4 Hf, bonded to 1 Cl of the added atoms", "rise_Å": -0.04, "Bader_charge_e": [2.69, 2.71], "change_of_Löwdin_charge_e": -0.03, "back_bonds_an_atom": {"before": 6.8, "kept": 6.0, "broken": 0.8}, "kept_back_bonds": {"to": "N, O", "length_Å": [2.142, 2.125], "ICOHP_eV": [-4.55, -4.73], "ICOBI": [0.556, 0.565]}}, {"atoms": "3 Hf, bonded to 2 Cl of the added atoms", "rise_Å": 0.12, "Bader_charge_e": [2.66, 2.69], "change_of_Löwdin_charge_e": -0.05, "back_bonds_an_atom": {"before": 6.0, "kept": 5.0, "broken": 1.0}, "kept_back_bonds": {"to": "O", "length_Å": [2.086, 2.121], "ICOHP_eV": [-5.11, -4.84], "ICOBI": [0.628, 0.59]}}, {"atoms": "1 N, bonded to 1 H of the added atoms", "rise_Å": 0.56, "Bader_charge_e": [-1.33, -1.24], "change_of_Löwdin_charge_e": 0.11, "back_bonds_an_atom": {"before": 2.0, "kept": 1.0, "broken": 1.0}, "kept_back_bonds": {"to": "Hf", "length_Å": [2.2, 2.341], "ICOHP_eV": [-4.45, -3.26], "ICOBI": [0.584, 0.427]}}, {"atoms": "3 lifted N, bonded to 2 H of the added atoms", "rise_Å": 2.77, "Bader_charge_e": [-1.33, -1.13], "change_of_Löwdin_charge_e": 0.29, "back_bonds_an_atom": {"before": 2.0, "kept": 0.0, "broken": 2.0}}, {"atoms": "1 O, bonded to 1 H of the added atoms", "rise_Å": -0.05, "Bader_charge_e": [-1.29, -1.31], "change_of_Löwdin_charge_e": 0.02, "back_bonds_an_atom": {"before": 2.0, "kept": 2.0}, "kept_back_bonds": {"to": "Hf", "length_Å": [2.0, 2.141], "ICOHP_eV": [-6.4, -4.27], "ICOBI": [0.838, 0.483]}}], "broken_back_bonds_in_the_cell": 7, "held_by_hydrogen_bonds_alone": {"NH₄⁺": 3, "Cl⁻": 1}}, "levels_eV": {"about": "The edges are the highest filled and lowest empty levels on the mesh, from the vacuum over the top face. The whole slab's are often states of its untreated back, so the upper half's take only levels with a third or more of their weight above about the starting slab's middle, and can jump by 1 eV or more as a level crosses that share. They are a thin slab's, which may be surface states, and aren't the bulk's ionisation energy or electron affinity.", "edges": {"r²SCAN+rVV10": {"before": {"whole_slab": [-5.9, -1.74], "upper_half": [-5.93, -1.74]}, "after": {"whole_slab": [-6.41, -2.28], "upper_half": [-6.6, -2.28]}}, "HSE06": {"before": {"whole_slab": [-6.57, -1.32], "upper_half": [-6.6, -1.32]}, "after": {"whole_slab": [-7.09, -1.87], "upper_half": [-7.22, -1.87]}}}, "rise_of_the_vacuum_level_over_the_held_atoms'_potential": {"RPBE": 0.53, "rev-vdW-DF2": 0.47, "HSE06": 0.52}}, "other_structures": {"others_that_r²SCAN+rVV10_relaxed_to_within_0.01_to_0.2_eV_a_cell": 1, "some_with_other_sites_or_bonds (which needn't be the next lowest)": [{"r²SCAN+rVV10_energy_above_this_one_eV_a_cell": 0.38, "added_atoms": "6 H bonded to 1 N; 4 Cl bonded to 2 Hf; 2 Cl bonded to 1 Hf; 2 Cl held by hydrogen bonds alone; 2 H bonded to 1 O. Broken bonds of the surface's own: 8."}, {"r²SCAN+rVV10_energy_above_this_one_eV_a_cell": 3.91, "added_atoms": "4 Cl bonded to 1 H; 4 Cl bonded to 1 Hf; 4 H bonded to 1 Cl; 4 H bonded to 1 O. Broken bonds of the surface's own: 0."}]}, "structure": {"about": "Relaxed in r²SCAN+rVV10, in Cartesian Å, and without its 84 deepest atoms.", "cell": [[10.179, 0.0, 0.0], [0.0, 10.368, 0.0], [0.0, 0.0, 32.0]], "added": ["Cl 2.77 3.19 18.07", "H 2.51 1.37 17.10", "H 9.80 4.07 16.98", "H 4.43 3.61 16.94", "H 2.43 10.05 16.87", "H 1.27 3.86 16.80", "H 6.12 3.70 16.80", "Cl 9.97 1.26 14.92", "H 8.65 9.82 14.88", "Cl 5.04 0.97 14.74", "Cl 9.99 6.59 14.67", "Cl 4.90 6.28 14.66", "Cl 7.95 4.01 14.22", "Cl 2.99 8.84 14.05", "H 2.21 6.45 14.04", "Cl 2.97 3.63 14.01"], "others": ["N 2.44 0.58 16.41", "N 0.36 4.01 16.30", "N 5.25 3.69 16.29", "H 1.58 0.69 15.84", "H 3.27 0.63 15.79", "H 0.34 4.88 15.73", "H 5.17 4.56 15.72", "H 0.17 3.20 15.69", "H 5.23 2.87 15.65", "H 7.20 9.37 14.25", "H 8.51 8.33 14.23", "N 8.21 9.30 14.12", "H 7.63 1.60 14.10", "H 6.87 6.44 13.89", "O 7.45 6.74 13.16", "O 7.55 1.39 13.16", "H 1.57 0.38 13.14", "O 2.27 1.08 13.10", "O 2.26 6.32 13.09", "H 1.12 5.01 12.97", "O 0.51 4.35 12.57", "O 0.49 9.51 12.56", "O 5.73 9.48 12.54", "O 5.66 4.34 12.43", "Hf 4.06 0.15 12.38", "Hf 8.92 5.48 12.35", "Hf 4.00 5.36 12.31", "Hf 9.00 0.17 12.30", "Hf 1.61 8.01 11.93", "Hf 1.69 2.69 11.90", "Hf 6.71 2.82 11.89", "Hf 6.63 7.99 11.72", "O 10.13 1.72 11.64", "O 5.03 1.71 11.60", "O 10.11 6.89 11.60", "O 4.99 6.90 11.53", "O 8.33 3.94 11.05", "O 3.23 9.14 11.01", "O 3.22 3.92 10.99", "O 8.30 9.09 10.98", "O 7.85 1.22 10.65", "O 7.84 6.41 10.64", "O 2.71 6.43 10.64", "O 2.73 1.30 10.60"]}, "run_times": ["r²SCAN+rVV10 relaxation of the starting surface in our DFT code, with other functionals' single points (128 atoms): 1,377 s on 16 vCPUs (AMD EPYC).", "r²SCAN+rVV10 relaxations of a gas in our DFT code, with other functionals' single points, 3 runs (2 to 5 atoms): 191 to 800 s each on 8 vCPUs (AMD EPYC).", "r²SCAN+rVV10 relaxations with the treatment undone, in our DFT code (128 atoms): 644 s on 16 vCPUs (Intel Xeon).", "HSE06 single points in our DFT code, from r²SCAN+rVV10's states (128 atoms): 53 s on one H200.", "basin hopping on the learned potentials PET-MAD-XS and PET-MAD-S (1.6), 2 runs (144 atoms): 4,969 to 7,096 s each on 16 vCPUs (AMD EPYC).", "random changes to structures, with no calculation: 8 s on 4 vCPUs (Intel Xeon).", "relaxations with a learned potential, and not DFT, 2 runs (144 atoms): 3 to 86 s each on one shared H100.", "r²SCAN+rVV10 relaxations of a coverage's candidates in our DFT code, with other functionals' single points (144 atoms): 6,984 s on 16 vCPUs (AMD EPYC).", "r²SCAN+rVV10 relaxations of the surfaces that products leave behind, in our DFT code, with other functionals' single points (139 atoms): 6,047 s on 16 vCPUs (AMD EPYC 9755).", "HSE06 single points in our DFT code, from r²SCAN+rVV10's states (141 atoms): 5,291 s on 32 vCPUs (Intel Xeon)."]}